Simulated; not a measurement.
{"formula": "La2IrAuZn4", "space_group": "Amm2", "property": "Bader charges", "method": {"name": "r²SCAN, with Bader's analysis of the density", "program": "our DFT code", "known_error": "In our tests on over 100 crystals, our DFT code's and VASP's mean charges of an element differed by 0.01 e in the median, and by about 0.3 e at most, in perchlorates, where our DFT code's match a calculation with all the electrons."}, "notes": ["A Bader charge is not an oxidation state: in a salt it's usually smaller, and in an alloy it also counts how the atoms share the space.", "Our own script averages the atoms' charges, and gives any maximum of the density on a bond between two like atoms of a non-metal or metalloid to those atoms.", "Electrons between the atoms, as in an electride, count as an atom's unless the density has a maximum there.", "The values leave out spin–orbit coupling."], "values": {"mean_charges_e": {"La": 1.45, "Ir": -1.46, "Au": -1.21, "Zn": -0.06}, "mean_basin_volumes_Å3": {"La": 21.8, "Ir": 24.8, "Au": 24.5, "Zn": 17.0}}, "structure": {"cell": {"a": 7.248, "b": 4.417, "c": 10.046}, "sites": [["La", "2a", 0, 0, 0], ["La", "2b", 0.5, 0, 0.1491], ["Ir", "2a", 0, 0, 0.2774], ["Au", "2b", 0.5, 0, 0.8585], ["Zn", "4c", 0.185, 0, 0.7106], ["Zn", "4c", 0.3012, 0, 0.4295]], "relaxed_in": "r²SCAN", "starting_structure": "a calculated one from the Open Quantum Materials Database"}, "ground_state": {"method": "r²SCAN", "program": "our DFT code", "energy_above_hull_meV_per_atom": 35, "magnetic_order": "none"}, "run_times": {"this_property": ["Our DFT code, r²SCAN single point with Bader charges (8 atoms, 576 k-points): 52 s on 4 vCPUs (AMD EPYC)."]}}